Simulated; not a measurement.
{"formula": "Zn2Mn(PO4)2", "space_group": "P-1", "property": "refractive index and optical absorption", "method": {"name": "r²SCAN+U by independent particles, moved to HSE06's gap, without excitons, local fields, phonons or spin–orbit coupling", "program": "dft", "known_error": "We have no test on magnets, and in our tests on 54 other crystals with direct gaps over 1.2 eV, it missed the refractive index measured below the gap by 3% on average."}, "notes": ["In a magnet one shift for all transitions is crude, and those within an ion's own shell, which colour many such crystals, are missing.", "The onsets share the error of HSE06's gap. We have no test on such salts of divalent manganese, and in our tests on ten ionic halides without moments, to which it gave 4 to 6 eV, HSE06 was 1.1 to 2.6 eV narrower than the measured band gap.", "The remaining notes are on the crystal's structure and ground state.", "In our tests on oxides of divalent Mn or Ni, the gap in r²SCAN with a U was mostly too narrow, by up to 1.8 eV.", "r²SCAN+U can choose the wrong magnetic order, or give one to a crystal that really has none."], "caution": "The crystal's structure or ground state is in some doubt; see the notes after the results.", "values": {"refractive_index_at_long_wavelengths": 1.71, "electronic_permittivity": 2.91, "refractive_index_at_589_nm": 1.72, "refractive_index_at_589_nm_by_polarisation": {"at 27° from c": 1.7, "at 25° from b": 1.73, "at 58° from a": 1.74}, "birefringence_at_long_wavelengths": 0.033, "birefringence_at_589_nm": 0.034, "abbe_number": 64, "onset_of_direct_absorption_at_1_per_μm_eV": 6.02, "onset_above_band_gap_eV": 1.7, "onset_of_direct_absorption_at_10_per_μm_eV": 7.04, "direct_absorption_at_589_nm_per_μm": 0, "efficiency_of_an_ideal_solar_cell_0.5_μm_thick_by_direct_absorption_percent": 0.0}, "structure": {"cell": {"a": 5.065, "b": 5.165, "c": 6.468, "alpha": 74.22, "beta": 86.49, "gamma": 65.99}, "sites": [["Zn", "2i", 0.2901, 0.2442, 0.3104], ["Mn", "1a", 0, 0, 0], ["P", "2i", 0.349, 0.3757, 0.7754], ["O", "2i", 0.1257, 0.6888, 0.6789], ["O", "2i", 0.2474, 0.2355, 0.9898], ["O", "2i", 0.3541, 0.6176, 0.1879], ["O", "2i", 0.3884, 0.1721, 0.6278]], "relaxed_in": "r²SCAN+U (U = 1.7 eV on Mn)", "starting_structure": "a calculated one from the Open Quantum Materials Database"}, "ground_state": {"method": "r²SCAN+U", "program": "dft", "energy_above_hull_meV_per_atom": 20, "magnetic_order": "ferromagnetic", "kind_of_order_is_decided_in_this_method": false}, "notes_on_the_results": {"notes": ["Every transition is moved up by 1.18 eV, which makes the least direct gap 4.43 eV, as in HSE06. The band gap in HSE06 is 4.32 eV, and without a phonon or the flip of a spin nothing is absorbed between the two.", "The transition across r²SCAN+U's least direct gap, at Γ, is forbidden or nearly so: its Kane energy 2|p|²/m is under 0.01 eV. The first transition at that point whose mean Kane energy is 1 eV or more lies 1.88 eV higher.", "Direct absorption that is under 1 per μm, but can still matter in a thick piece, begins at the least direct gap of 4.43 eV.", "Some polarisation reaches 1 per μm at 5.89 eV, and at 6.35 eV all of them do, a spread of 0.46 eV. The first polarisation lies at 51° from a and the last at 14° from c, 83° apart.", "The remaining notes are on the crystal's structure and ground state.", "The crystal lies 20 meV per atom above another structure of this formula, one built by analogy with a form of Mg₂MnP₂O₈, in space group P2_1/c.", "The magnetic order is undecided, since the lowest states are too close to rank with confidence.", "The gap depends on the order: in r²SCAN+U and on the same k-points, another state, with opposed spins and no net moment, has a gap that is 0.08 eV wider."]}, "run_times": {"this_property": ["HSE06 single point with band energies (13 atoms, 40 k-points, bands at 5 k-points, spin-polarised): 28 s on 16 vCPUs (AMD EPYC).", "r²SCAN+U single point with independent-particle optics (13 atoms, 320 k-points, 91 bands, k·p interpolation between the k-points, spin-polarised): 68 s on 16 vCPUs (AMD EPYC).", "r²SCAN+U single point with independent-particle optics (13 atoms, 320 k-points, 1 k-point for the optics, 25 empty bands, spin-polarised): 35 s on 16 vCPUs (AMD EPYC).", "Together these used 35 vCPU-minutes."]}}